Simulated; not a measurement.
{"formula": "Np2PuF11", "space_group": "Ibam", "property": "magnetic ground state among collinear orders", "method": {"name": "r²SCAN+U (U = 1 eV on Np and 1 eV on Pu)", "program": "dft", "known_error": "Our tests don't give its error for the magnetic order of a compound of Np or Pu, and it can choose the wrong order, or give one to a crystal that really has none."}, "notes": ["The moments are spins alone, and a site's is that within a sphere whose radius is about 0.4 of its atom's shortest bond.", "The values with spin–orbit coupling rest on a further run, with no atom moved and the spins started along c. All the others leave it out. A small change in an actinide's spin doesn't show that the coupling matters little.", "The moments on neptunium and plutonium are the spins alone, without the orbital moment, which opposes the spin and is usually as large or larger. The real moments on neptunium and plutonium, and their order, may be quite different, or they may vanish. With five 5f electrons plutonium's real moment is about 1 μB at most, and with six it is zero, so a larger spin here doesn't mean a larger real moment.", "The ground state's two gaps alone don't show whether spin–orbit coupling has inverted the bands.", "With spin–orbit coupling a gap in r²SCAN+U is usually too narrow, unless the bands are inverted, so it needn't be nearer the real one than the gap without."], "caution": "Some of these results are doubtful; see the notes after them.", "structure": {"cell": {"a": 8.43, "b": 10.491, "c": 11.25}, "sites": [["Np", "8j", 0.1476, 0.3192, 0], ["Pu", "4a", 0, 0, 0.25], ["F", "4d", 0.5, 0, 0], ["F", "8j", 0.1289, 0.7158, 0], ["F", "16k", 0.0903, 0.1801, 0.1411], ["F", "16k", 0.2229, 0.071, 0.3652]], "relaxed_in": "r²SCAN+U (U = 1 eV on Np and 1 eV on Pu)", "starting_structure": "a calculated one from the Alexandria database"}, "values": {"magnetic_order": "ferromagnetic", "kind_of_order_is_decided_in_this_method": false, "net_moment_μB_per_formula_unit": 11.0, "magnetisation_T": 0.52, "site_moments_μB": {"Np": 2.6, "Pu": 4.44}, "with_spin_orbit": {"sizes_of_spin_moments_μB": {"Np": 2.48, "Pu": 4.26}, "net_spin_moment_μB_per_formula_unit": 10.58}, "without_it_on_the_same_k_points": {"sizes_of_spin_moments_μB": {"Np": 2.6, "Pu": 4.44}, "net_spin_moment_μB_per_formula_unit": 11.0}, "list_of_orders": [{"order": "parallel spins", "energy_meV_per_magnetic_atom": 0}, {"order": "spins opposed in half of the Np–Np pairs at 4.46 Å, none of the Np–Pu pairs at 4.51 Å and all of the Np–Np pairs at 4.54 Å", "energy_meV_per_magnetic_atom": 1.2}, {"order": "spins opposed in half of the Np–Np pairs at 4.46 Å, 1/4 of the Np–Pu pairs at 4.51 Å and half of the Np–Np pairs at 4.54 Å", "energy_meV_per_magnetic_atom": 2.3}, {"order": "Np opposed to Pu (spins opposed in none of the Np–Np pairs at 4.46 Å, all of the Np–Pu pairs at 4.51 Å and none of the Np–Np pairs at 4.54 Å)", "energy_meV_per_magnetic_atom": 11.4}]}, "ground_state": {"method": "r²SCAN+U", "program": "dft", "energy_above_hull_meV_per_atom": 51}, "notes_on_the_results": {"notes": ["By their coarse meshes of k-points, the list's energies can be several meV off.", "The magnetic order is undecided, since the lowest states are too close to rank with confidence. One of them has opposed spins and no net moment, and the values are for another. The pairs that F bridges at over 140° are Np–F–Np at 4.46 Å (159°) and 4.54 Å (180°); and Np–F–Pu at 4.51 Å (158°) and 4.55 Å (165°).", "No state is clearly lower than this one, of those found from 20 collinear starts. The list's distances and energies, per Np or Pu atom, are from rougher runs with fewer k-points, on the structure relaxed from parallel spins. With the two compared states relaxed and with the full k-points, the best other state (spins opposed in 3/4 of the Np–Np pairs at 4.46 Å, half of Np–Pu at 4.51 Å and half of Np–Np at 4.54 Å) lies 0.1 meV per Np or Pu atom lower. That is so slight that parallel spins are shown by convention. The gap depends on the order: in r²SCAN+U and on the same k-points, another state, with opposed spins and no net moment, has a gap that is 0.09 eV wider. The list leaves out further states, from +3.1 up.", "An order of the f orbitals shifts atoms by up to 0.02 Å, which is averaged out in the structure that is given.", "The electrons with a U may settle in several states, and this is the lowest that a search found in this cell. The orbitals with a U have less symmetry than the starting structure, and the atoms were free to follow. A run that starts from free atoms' orbitals, with high parallel spins, ends instead in another insulating state. That lies 3 meV per atom above the lowest state that a search of the orbitals finds, with both on a starting guess that a learned potential had relaxed and DFT hadn't."]}}